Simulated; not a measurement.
{"material": "amorphous Hf₅₆Zr₃₉Ti₅ oxide", "nominal_atomic_percent": {"Hf": 18.67, "O": 66.67, "Ti": 1.67, "Zr": 13.0}, "how_its_cells_were_made": "The learned potential PET-MAD-S 1.6 cooled 6 melts of about 100 atoms (starting temperature 4300 to 4500 K) at 94 to 290 K/ps, with its pressure corrected to DFT's, to 45% of their starting temperature, and then to 300 K in a few ps. VASP, in r²SCAN+rVV10 without spin, then relaxed each glass's atoms and volume at 0 K. Springs kept the hot anions from pairing. So fast a quench leaves more disorder than a real glass has, and the composition may really crystallise or unmix.", "cells": 6, "density": {"method": "The volume that VASP's r²SCAN+rVV10 gave after the learned potential's quench.", "known_error": "It was 4% from the measured density (root mean square) in 45 oxide glasses and dense films.", "g_per_cm3": 7.61}, "thermal_conductivity": {"method": "Calculated by the harmonic theory of Allen and Feldman, in r²SCAN+rVV10 without spin, by our plane-wave PAW DFT code. That relaxed each cell's atoms again at its volume, to 0.003 eV/Å, and found its force constants by perturbation theory, at 500 eV and Γ. They were interpolated to 4×4×4 wavevectors, with the long-ranged forces of the Born charges. A mode's diffusivity sums its couplings to the others by the heat flux, and we gave that sum's delta function a Gaussian's standard deviation of 1.1 to 1.2 meV, which is four spacings of the lower half of the modes. The modes have Bose–Einstein statistics, and the structure is frozen at every temperature. Anharmonicity, the long free paths of sound waves, any electrons' heat and a film's interfaces are left out.", "known_error": "It usually reads low, and it failed its check on films. For about 55 bulk oxide glasses at room temperature, it gave a median 0.8 of the measured value, and 0.65 to 1.1 for eight in ten. About a quarter of those were measured as diffusivities, which we multiplied by our own heat capacities. For 19 oxide and nitride films the median was 0.8 too, but that range was 0.5 to 1.6, and it predicted the changes between one laboratory's films no better than assuming none. In–Zn and In–Ga–Zn oxides read 0.45 to 0.75, and no oxide of Hf or Zr could be checked. Other temperatures are nearly unchecked, and the cold values can be much lower still, as Si₃N₄'s was at 100 K.", "numerical_tests": "In tests on three to fourteen oxide cells each, other k-points, a higher cutoff or HSE06 moved the value at 300 K by under 2%. Twice the atoms moved Al₂O₃'s by 2%, and SiO₂'s by −1 ± 8%. VASP's force constants, with our own sum, agreed within 3% in two cells.", "cautions": ["Some of these results are doubtful; see the notes after them."], "at_300_k_w_per_m_k": 0.89, "its_standard_error_over_the_cells": 0.01, "by_cell_at_300_k_w_per_m_k": {"1": 0.892, "2": 0.862, "3": 0.9, "4": 0.88, "5": 0.936, "6": 0.873}, "thermal_diffusivity_at_300_k_mm2_per_s": 0.351, "by_temperature_w_per_m_k": {"100 K": 0.424, "150 K": 0.597, "200 K": 0.728, "250 K": 0.823, "300 K": 0.89, "400 K": 0.975, "500 K": 1.02, "600 K": 1.05}, "notes_on_the_results": {"cautions": ["In cell 6, some interpolated modes away from Γ are imaginary, and are left out."]}}, "minimum_thermal_conductivity": {"method": "Cahill and Pohl's formula, for comparison, with the speeds of sound from Voigt's averages of VASP's r²SCAN+rVV10 elastic constants. For those a learned potential proposed how the ions follow a strain.", "known_error": "For about 75 oxides and nitrides, the value at 300 K was a median 1.0 times the measured one, and 0.7 to 1.6 for eight in ten. Such cells' Young's moduli average about a fifth under the measured ones, so the speeds are probably a tenth low.", "longitudinal_and_transverse_speeds_km_per_s": [5.09, 2.62], "at_300_k_w_per_m_k": 0.96, "at_high_temperature_w_per_m_k": 1.1}, "thermodynamics": {"method": "Our harmonic sums over the same r²SCAN+rVV10 modes of our DFT code, at constant volume.", "known_error": "They weren't checked against measurements. They leave out anharmonicity, expansion, the glass transition and the configurational entropy.", "heat_capacity_j_per_g_k": {"100 K": 0.135, "150 K": 0.205, "200 K": 0.261, "250 K": 0.303, "300 K": 0.333, "400 K": 0.372, "500 K": 0.393, "600 K": 0.406}, "vibrational_entropy_at_300_k_j_per_k_and_mole_of_atoms": 19.6, "zero_point_energy_mev_per_atom": 68.1}, "vibrations": {"method": "Our sums over the same harmonic r²SCAN+rVV10 modes and Allen–Feldman diffusivities of our DFT code, with the cells pooled. A participation ratio is 1 where all atoms share a mode's energy equally.", "known_error": "They weren't checked against measurements. In four cells of various glasses, VASP's wavenumbers agreed within about 5 cm⁻¹ (root mean square). So small a cell describes the lowest band poorly, and overstates a localised mode's participation ratio.", "columns": ["per cent of the modes", "their mean diffusivity in mm²/s", "per cent of the conductivity at 300 K", "their mean participation ratio at Γ", "per cent of the infrared intensity at Γ, by the Born charges of every cell"], "by_wavenumber_per_cm": {"0 to 50": [1.5, 0.94, 5.2, 0.17, 0.1], "50 to 100": [7.1, 0.5, 13.2, 0.23, 0.7], "100 to 150": [9.6, 0.414, 14.5, 0.27, 1.6], "150 to 200": [8.7, 0.366, 11.3, 0.34, 2.8], "200 to 250": [8.4, 0.311, 8.9, 0.37, 6.9], "250 to 300": [8.1, 0.302, 8.0, 0.39, 11.9], "300 to 350": [7.3, 0.297, 6.7, 0.38, 14.5], "350 to 400": [7.0, 0.311, 6.3, 0.37, 13.7], "400 to 450": [7.4, 0.316, 6.3, 0.36, 13.8], "450 to 500": [7.3, 0.308, 5.6, 0.34, 10.6], "500 to 550": [6.8, 0.294, 4.5, 0.33, 7.4], "550 to 600": [5.9, 0.276, 3.4, 0.3, 6.3], "600 to 650": [3.7, 0.281, 2.0, 0.28, 3.3], "650 to 700": [3.2, 0.296, 1.6, 0.29, 1.8], "700 to 750": [3.6, 0.279, 1.5, 0.25, 1.6], "750 to 800": [2.8, 0.199, 0.8, 0.17, 1.9], "800 to 850": [1.4, 0.139, 0.2, 0.09, 0.8], "850 to 900": [0.3, 0.106, 0.0, 0.04, 0.2]}}, "dielectric_response": {"method": "Perturbation theory in r²SCAN+rVV10 by our DFT code, on a shifted 2×2×2 mesh, with the ions' part from the harmonic modes at Γ. One soft mode can dominate that part in a cell, so these are medians over every cell.", "known_error": "These weren't themselves checked against measurements. In 356 oxide cells both constants were a median 2% above those of a method in VASP, whose static constant erred by about 25% against measured oxides. That one was 1.6 to 1.8 times too high for five of nine films with much La or Zr, and only 0.4 to 0.6 of the four highest measured constants, those of Nb₂O₅, SrTa₂O₆, LaLuO₃ and a bismuth borate.", "electronic_dielectric_constant": 4.58, "static_dielectric_constant": 22.1, "mean_born_charges_e": {"Hf": 5.03, "O": -2.55, "Ti": 4.83, "Zr": 5.19}}, "notes_on_the_results": {"remarks": ["1 of the 6 melts showed Bragg peaks at first, and ended amorphous only when cooled again, faster."]}, "run_times": ["r²SCAN+rVV10 relaxation, perturbation theory with a field and Allen–Feldman sums in our DFT code, 6 runs (99 to 102 atoms): 717 to 822 s each on 16 vCPUs (AMD EPYC)."]}